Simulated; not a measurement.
{"formula": "Sc2TiCo2", "space_group": "Immm", "property": "relaxed structure and formation energy", "method": {"name": "r²SCAN", "program": "dft", "known_error": "On magnetic metals in our tests, it missed measured formation enthalpies by 0.08 eV per atom and volumes by 2% on average. Its competing phases and elements may have used any of our builds. Put on one zero, their energies agreed within 0.13 meV per atom in nine of ten, but about one magnetic run in fifty ended in another state."}, "notes": ["A learned potential took the relaxation's first steps, and DFT finished it. No distortion of lower symmetry was looked for, except any that an order of spins or orbitals brings, so the crystal may be unstable against one.", "The hull is built from a list of measured and predicted phases of these elements, in the same method. Most of those were relaxed by a learned potential and then loosely by DFT, which in a few left the potential's cell as it was.", "In our tests the cohesive energies of 22 transition metals missed by 0.4 eV per atom on average, and a compound carries its elements' errors in proportion.", "The states at the Fermi level are averaged over about 0.1 eV.", "The formation energy is relative to hcp Sc (ferromagnetic in r²SCAN, unlike the real metal; the moments lower that metal by about 40 meV per Sc atom), ω-Ti (lower in r²SCAN than its usual form) and ferromagnetic fcc Co (lower in r²SCAN than its usual form).", "Our list of phases has no other structure of this formula, so none was compared.", "r²SCAN puts the magnetic metals Cr, Fe and Co too low in energy beside many of their compounds, so one that has been made can seem unstable, most of all where that element is among its competing phases. In our tests, the formation energies of CoSb, Co₂P, Zr₂Co, HfCo₂, FeGe, FeSi and Cr₃Si lay about 0.1 to 0.2 eV per atom above measured ones, but those of Pt's alloys with Cr or Fe (CrPt₃, FePt, FePt₃ and Fe₃Pt) lay about as far below."], "caution": "Some of these results are doubtful; see the notes after them.", "values": {"formation_energy_eV_per_atom": -0.179, "energy_above_hull_meV_per_atom": 122, "cohesive_energy_eV_per_atom": 4.62, "band_gap_eV": 0.0, "states_at_fermi_level_per_eV_per_atom": 0.61, "unenhanced_sommerfeld_coefficient_mJ_per_K2_per_mol_of_atoms": 1.45, "density_g_per_cm3": 5.18, "volume_Å3_per_atom": 16.39, "magnetic_order": "antiferromagnetic", "kind_of_order_is_decided_in_this_method": false, "net_moment_μB_per_formula_unit": 0.0, "dimensions_of_bonding": 3, "is_polar": false, "nearest_neighbours_Å": {"Co–Co": 2.29, "Ti–Co": 2.39, "Sc–Co": 2.77}, "neighbours": {"Sc": "6 Co (4 at 2.77 and 2 at 2.89 Å), 4 Ti (2 at 3.09 and 2 at 3.14 Å) and 5 Sc (4 at 3.32 and 1 at 3.41 Å)", "Ti": "4 Co at 2.39 Å and 8 Sc (4 at 3.09 and 4 at 3.14 Å) [distorted icosahedron]", "Co": "1 Co at 2.29 Å, 2 Ti at 2.39 Å and 6 Sc (4 at 2.77 and 2 at 2.89 Å)"}, "shortest_distances_of_other_pairs_Å": {"Ti–Ti": 3.72}, "lowest_mixture_of_other_formulas": [{"formula": "ScTiCo2", "space_group": "P4/mmm", "share_of_atoms": 0.8, "formation_energy_eV_per_atom": -0.377, "structure_is_from": "OQMD"}, {"formula": "Sc", "share_of_atoms": 0.2}], "energy_above_that_mixture_meV_per_atom": 122}, "structure": {"cell": {"a": 3.724, "b": 5.275, "c": 8.343}, "sites": [["Sc", "4i", 0, 0, 0.2958], ["Ti", "2b", 0, 0.5, 0.5], ["Co", "4g", 0, 0.2834, 0]], "relaxed_in": "r²SCAN", "before_relaxation": {"source": "a calculated one from the Alexandria database", "space_group": "Immm", "cell": {"a": 3.744, "b": 5.31, "c": 8.32}, "sites": [["Sc", "4i", 0, 0, 0.2965], ["Ti", "2b", 0, 0.5, 0.5], ["Co", "4g", 0, 0.2805, 0]]}}, "notes_on_the_results": {"notes": ["The relaxed crystal is itself among the listed phases, one from Alexandria.", "The magnetic order is undecided, since the lowest states are too close to rank with confidence. DFT often gives a metal weak moments that the real one lacks, so this one's may not be real."]}, "run_times": {"relaxation_and_ground_state": ["The learned potential PET-OMat, first guess at the structure, which DFT may not use (5 atoms): 7 s on 4 vCPUs (Intel Xeon).", "r²SCAN single point (5 atoms, 128 k-points, spin-polarised): 49 s on 4 vCPUs (AMD EPYC).", "r²SCAN relaxation (5 atoms, 576 k-points, 6 steps): 14 s on 4 vCPUs (AMD EPYC).", "r²SCAN relaxation (10 atoms, 588 k-points, spin-polarised, 5 steps): 73 s on 16 vCPUs (AMD EPYC).", "r²SCAN single point, 7 runs: from 9 s (5 atoms, 576 k-points, light settings) to 42 s (10 atoms, 288 k-points, spin-polarised, light settings) on 4 vCPUs (AMD EPYC), summing to 2.7 min.", "r²SCAN single point, 7 runs (10 atoms, spin-polarised): from 12 s (288 k-points, light settings) to 36 s (588 k-points) on 16 vCPUs (AMD EPYC), summing to 2.1 min.", "r²SCAN single point with band energies (10 atoms, 588 k-points, bands at 417 k-points, spin-polarised): 68 s on 16 vCPUs (AMD EPYC).", "Together these used 87 vCPU-minutes."]}}